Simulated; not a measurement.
{"formula": "Mn2Sb3", "space_group": "R-3c", "property": "magnetic ground state among collinear orders", "method": {"name": "r²SCAN", "program": "dft", "known_error": "On metals of V to Ni other than oxides and halides in our tests, it told rightly whether a magnet has a net moment or is an antiferromagnet in 82 of 96, made strong magnets' net moments 14% too large on average, and gave moments to 13 of 22 that have no magnetic order. Its competing phases and elements may have used any of our builds. Put on one zero, their energies agreed within 0.13 meV per atom in nine of ten, but about one magnetic run in fifty ended in another state."}, "notes": ["The moments are spins alone, and a site's is that within a sphere whose radius is about 0.4 of its atom's shortest bond.", "The values with spin–orbit coupling rest on a further run, with no atom moved and the spins started along c. All the others leave it out.", "Plain r²SCAN's moments in the antiferromagnetic metals that we tested were about right where the measured ones are large, but 1 to 2 μB too high where those are about 2 μB or less. Plain r²SCAN also gives moments, small or large, to many metals that have no magnetic order.", "r²SCAN's large moments on Mn made several metals' volumes over 5% too large in our tests."], "caution": "Some of these results are doubtful; see the notes after them.", "values": {"magnetic_order": "antiferromagnetic", "kind_of_order_is_decided_in_this_method": true, "net_moment_μB_per_formula_unit": 0.0, "site_moments_μB": {"Mn": [3.59, -3.59, 3.5, -3.5], "Sb": [0.19, -0.19, 0.0]}, "with_spin_orbit": {"sizes_of_spin_moments_μB": {"Mn": {"from": 3.5, "to": 3.6}, "Sb": {"from": 0.0, "to": 0.19}}}, "without_it_on_the_same_k_points": {"sizes_of_spin_moments_μB": {"Mn": {"from": 3.49, "to": 3.6}, "Sb": {"from": 0.0, "to": 0.19}}}, "list_of_orders": [{"order": "parallel spins", "energy_meV_per_magnetic_atom": 0}, {"order": "the ground state's order (spins opposed in half of the Mn–Mn pairs at 2.90 Å and none at 4.00 Å)", "energy_meV_per_magnetic_atom": 5.3}, {"order": "spins opposed in all of the Mn–Mn pairs at 2.90 Å and none at 4.00 Å", "energy_meV_per_magnetic_atom": 10.6}, {"order": "spins opposed in none of the Mn–Mn pairs at 2.90 Å and 1/3 at 4.00 Å", "energy_meV_per_magnetic_atom": 34}]}, "structure": {"cell": {"a": 7.024, "c": 16.419}, "sites": [["Mn", "12c", 0, 0, 0.1633], ["Sb", "18e", 0.3371, 0, 0.25]], "relaxed_in": "r²SCAN", "starting_structure": "a calculated one from the Alexandria database"}, "ground_state": {"method": "r²SCAN", "program": "dft", "energy_above_hull_meV_per_atom": 118}, "notes_on_the_results": {"notes": ["By their coarse meshes of k-points, the list's energies can be several meV off.", "Spins are opposed in half of the Mn–Mn pairs at 2.85 Å and in none at 4.06 Å. The spins form (001) layers 2.7 Å apart, two up and two down.", "This is the lowest state found from ten collinear starts. The list's distances and energies, per Mn, are from rougher runs with fewer k-points, on the structure relaxed from parallel spins. With the two compared states relaxed and with the full k-points, this state lies 9.6 meV per Mn below parallel spins. The list leaves out further states, from +51 up.", "In its magnetic order, a distortion shifts atoms by up to 0.02 Å, which is averaged out in the structure that is given."]}}